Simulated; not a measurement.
{"formula": "Ca3Al2Si3O12", "space_group": "Ia-3d", "property": "the electronic and static permittivities, Born charges and optical vibrations at Γ", "method": {"name": "the dielectric response, starting from the crystal as relaxed in r²SCANh", "program": "our DFT code", "run_in": "r²SCANh", "as_run": ["Our DFT code calculated the response to a field and the vibrations at Γ by perturbation theory in r²SCANh, for the relaxed crystal. The force constants come from a coarser k-mesh than usual, and are corrected by the change that r²SCAN shows between the two."], "by_quantity": ["birefringence: r²SCANh, of the electrons alone, at long wavelengths; in size", "refractive index: r²SCANh, of the electrons alone, at long wavelengths"], "in_general": "Perturbation theory gives the electronic permittivity and, except in most magnets, the Born charges. Where it can't take the ground state's functional, another stands in. Harmonic vibrations give the ions' part. Against measurements, r²SCAN's electronic permittivity was typically 5% off (HSE06's 2%), at worst 31% high or 66% low, and the top frequency 3%. Across 120 crystals, r²SCAN's static permittivity was typically 4% off below 20, and 21% above. Our DFT code gives the electrons' response and force constants. A repeat uses VASP. Our own scripts take slopes where runs give only forces or Berry phases, impose symmetry and sum rules, find the modes, and apply Gonze and Lee's formulas."}, "notes": ["Our DFT code calculated the response to a field and the vibrations at Γ by perturbation theory in r²SCANh, for the relaxed crystal. The force constants come from a coarser k-mesh than usual, and are corrected by the change that r²SCAN shows between the two."], "values": {"electronic_permittivity": 2.98, "static_permittivity": 8.4, "refractive_index": 1.725, "birefringence": 0, "lowest_optical_vibration_at_Γ_in_cm⁻¹": 155, "highest_vibration_at_Γ_without_the_longitudinal_shift_in_cm⁻¹": 1022, "highest_vibration_at_Γ_with_the_longitudinal_shift_in_cm⁻¹": 1022}, "structure": {"cell": {"a": 11.821}, "sites": [["Ca", "24c", 0.125, 0, 0.25], ["Al", "16a", 0, 0, 0], ["Si", "24d", 0.375, 0, 0.25], ["O", "96h", 0.0383, 0.045, 0.6512]], "relaxed_in": "r²SCANh", "starting_structure": "a measured one from the Crystallography Open Database"}, "notes_on_the_results": {"notes": ["Electronic permittivity ε∞, with the ions held: 2.98. Well below the gap and above the vibrations, the mean gives a refractive index of 1.725.", "Born charges in e, as means over directions: Ca +2.38 (principal values +2.09, +2.41 and +2.64), Al +3.19, Si +3.18, O −1.92 (principal values −2.47, −1.69 and −1.60).", "Static permittivity, with the ions free and the cell held: 8.44. Of the 5.47 that the ions add to the mean, 1.88 comes from the vibration at 443 cm⁻¹ (kinetic energy 47% Al, 33% O and 18% Ca), 1.15 from that at 395 cm⁻¹ (49% O and 40% Al) and 0.52 from that at 185 cm⁻¹ (41% O, 28% Ca, 16% Si and 15% Al). The lowest vibration that adds 0.1 or more is at 155 cm⁻¹ (73% Ca, 16% O and 11% Al), and adds 0.20. The polar vibrations' mean frequency, weighted by what each adds and taken over inverse squares, is 313 cm⁻¹.", "Optical vibrations at Γ, without the longitudinal shift, run from 155 to 1022 cm⁻¹, and number 237. The lowest one's kinetic energy is 73% Ca, 16% O and 11% Al, and the highest one's 60% O and 40% Si. With the field that a long polar wave brings, the polar vibrations reach 1015 cm⁻¹ at most, so the highest frequency is still the 1022 of one that isn't polar."]}, "run_times": {"this_calculation": ["Our DFT code, r²SCANh DFPT Γ-point phonons with their ground state (80 atoms, 2×2×2 k-mesh): 98 min on 32 vCPUs (AMD EPYC).", "Our DFT code, r²SCAN DFPT Γ-point phonons with their ground state, 2 runs (80 atoms): 43 s (2×2×2 k-mesh) and 2.3 min (3×3×3 k-mesh) on 16 vCPUs (AMD EPYC).", "Our DFT code, r²SCANh single point (80 atoms, 2×2×2 k-mesh): 67 s on 16 vCPUs (Intel Xeon).", "Our DFT code, r²SCANh DFPT permittivity and Born charges with their ground state (80 atoms, 2×2×2 k-mesh): 7.9 min on 32 vCPUs (AMD EPYC).", "Together these used 58 vCPU-hours."]}}